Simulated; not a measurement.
{"formula": "Y2Mn3Si5", "space_group": "Cm", "property": "Bader charges", "method": {"name": "r²SCAN, with Bader's analysis of the density", "program": "our DFT code", "known_error": "In our tests on over 100 crystals, our DFT code's and VASP's mean charges of an element differed by 0.01 e in the median, and by about 0.3 e at most, in perchlorates, where our DFT code's match a calculation with all the electrons."}, "notes": ["Sites are numbered by element in the order of the structure's list, and are given only where an element's atoms differ by 0.05 e or more.", "A Bader charge is not an oxidation state: in a salt it's usually smaller, and in an alloy it also counts how the atoms share the space.", "Our own script averages the atoms' charges, and gives any maximum of the density on a bond between two like atoms of a non-metal or metalloid to those atoms.", "Electrons between the atoms, as in an electride, count as an atom's unless the density has a maximum there.", "The remaining notes are on the crystal's structure and ground state.", "The crystal's structure is within 0.1 Å of space group C2/m.", "A non-collinear magnetic order, of which none was calculated, may be lower.", "r²SCAN can give a metal moments that are too large, or that the real one lacks, and can choose the wrong order."], "caution": "The crystal's structure or ground state is in some doubt; see the notes after the results.", "values": {"mean_charges_e": {"Y": 1.66, "Mn": -0.02, "Si": -0.65}, "charges_of_unlike_sites_e": {"Mn1": -0.18, "Mn2": -0.03, "Mn3": -0.04, "Mn4": -0.22, "Mn5": 0.19, "Si1": -0.83, "Si2": -0.83, "Si3": -0.74, "Si4": -0.77, "Si5": -0.54, "Si6": -0.56, "Si7": -0.58}, "mean_basin_volumes_Å3": {"Y": 14.4, "Mn": 13.3, "Si": 17.7}}, "structure": {"cell": {"a": 15.361, "b": 5.472, "c": 9.567, "beta": 128.47}, "sites": [["Y", "2a", 0, 0, 0], ["Y", "2a", 0.2288, 0, 0.728], ["Y", "2a", 0.4974, 0, 0.5274], ["Y", "2a", 0.7272, 0, 0.2582], ["Mn", "2a", 0.0135, 0, 0.6878], ["Mn", "2a", 0.2209, 0, 0.4042], ["Mn", "2a", 0.5045, 0, 0.8504], ["Mn", "2a", 0.7159, 0, 0.5669], ["Mn", "4b", 0.3629, 0.2508, 0.1274], ["Si", "2a", 0.2652, 0, 0.2053], ["Si", "2a", 0.4606, 0, 0.0514], ["Si", "2a", 0.7643, 0, 0.8539], ["Si", "2a", 0.9598, 0, 0.3982], ["Si", "4b", 0.072, 0.2543, 0.3369], ["Si", "4b", 0.1554, 0.248, 0.9203], ["Si", "4b", 0.3642, 0.2724, 0.6285]], "relaxed_in": "r²SCAN", "starting_structure": "a calculated one from the Open Quantum Materials Database"}, "ground_state": {"method": "r²SCAN", "program": "our DFT code", "energy_above_hull_meV_per_atom": 43, "magnetic_order": "ferrimagnetic", "kind_of_order_is_decided_in_this_method": false}, "notes_on_the_results": {"notes": ["The remaining notes are on the crystal's structure and ground state.", "The crystal's relaxation began in space group Ibam with 20 atoms in the primitive cell, and didn't keep that symmetry.", "Another structure of this formula, one from the Materials Project in space group P4/mnc, lies 43 meV per atom below the crystal.", "The magnetic order is undecided, since the lowest states are too close to rank with confidence."]}, "run_times": {"this_property": ["Our DFT code, r²SCAN single point with Bader charges (20 atoms, 288 k-points, spin-polarised): 93 s on 16 vCPUs (AMD EPYC)."]}}